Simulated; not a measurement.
{"formula": "RhAu3Zn4", "space_group": "P4/mmm", "property": "optical response and colour of a metal", "method": {"name": "r²SCAN", "program": "dft", "known_error": "In our tests on 21 metals, its reflectance near 633 nm missed the measured one by 4 percentage points in the median, but by 19 to 28 in copper, TiN and AuAl₂, and in an earlier test by 38 in VN."}, "notes": ["The spectrum is that of independent particles, without local fields or spin–orbit coupling. The free electrons' damping isn't calculated, but taken as 0.1 eV. The transitions between bands are smeared by 0.1 eV, and their lifetimes, which would smooth peaks and dips, are left out.", "A reflectance is a flat surface's at normal incidence, and the colour is that of its mirror reflection in daylight. They and ε are means over polarisations. The film is free-standing and has that mean ε, and the sunlight is AM1.5G. The sphere is far smaller than the wavelength, and a value for a range is a mean over photon energy.", "r²SCAN puts the filled d bands of Au too high, so any transitions from them begin too low, in a true metal by some tenths of an eV.", "The lowest plasmon is taken as the first energy at which ε₁ rises through zero with an ε₂ under 2, or under 5 if that zero is sharp."], "structure": {"cell": {"a": 3.1, "c": 12.489}, "sites": [["Rh", "1a", 0, 0, 0], ["Au", "1b", 0, 0, 0.5], ["Au", "2g", 0, 0, 0.2405], ["Zn", "2h", 0.5, 0.5, 0.1107], ["Zn", "2h", 0.5, 0.5, 0.3705]], "relaxed_in": "r²SCAN", "starting_structure": "a calculated one from the Alexandria database"}, "values": {"unscreened_plasma_energy_of_free_electrons_eV": 6.86, "least_unscreened_plasma_energy_over_polarisations_eV": 5.79, "polarisation_of_plasmon_and_onset": "across c", "lowest_plasmon_eV": null, "interband_onset_eV": null, "reflectance_percent": {"450 nm": 57, "550 nm": 71, "633 nm": 75, "650 nm": 76}, "permittivity_at_633_nm": {"ε1": -16, "ε2": 13}, "interband_ε2": {"0.5 eV": 89, "0.75 eV": 55, "1 eV": 41, "1.25 eV": 29, "1.5 eV": 20, "2 eV": 12, "3 eV": 8.4, "5 eV": 5.5}, "plasmonic_quality_−ε1/ε2_at_633_nm": 1.2, "colour_CIELAB": {"L*": 87, "a*": 0, "b*": 11, "C*": 11}, "sunlight_absorbed_by_an_opaque_piece_percent": 24, "daylight_through_a_10_nm_film_percent": 32, "width_of_hyperbolic_range_eV": 0.0, "absorption_of_a_small_sphere_in_water_um2_per_um3": {"400 to 700 nm": 22, "700 to 1350 nm": 2.5}, "mean_interband_ε2_from_800_to_2500_nm": 44}, "ground_state": {"method": "r²SCAN", "program": "dft", "energy_above_hull_meV_per_atom": 23, "magnetic_order": "none"}, "notes_on_the_results": {"notes": ["The free electrons' plasma energy is 6.86 eV (7.3 across c and 5.8 along c). The plasmon is given for light polarised across c, where the crystal conducts best. That polarisation's ε₁ first rises through zero at 7.10 eV, but with an ε₂ of 3.9 that is too damped to count as a plasmon. With such a loss a zero counts only if its width is under a fifth of its energy, and this one's width is more than that energy. That polarisation has no plasmon up to 23 eV.", "For light polarised across c, the ε₂ of the transitions between bands is already over 1 at 0.3 eV, the lowest energy that is looked at, so no onset is given.", "At 633 nm, depending on the polarisation, it reflects 74% across c and 78% along c, a contrast of 4 points.", "Between 0.5 and 5 eV, a small sphere of it in water absorbs with its most prominent peak at 4.28 eV, where its cross-section for each volume is 80 μm² per μm³ and ε is −2.2 + 5.3i for the polarisation that absorbs most. The sphere's plasmon needs ε₁ near −3.5 and a small ε₂.", "From 6.38 eV to 7.09 eV, ε₁ is negative for one polarisation and positive for another. But to count as hyperbolic it has to be larger in size than ε₂ in both, and no such range is 0.05 eV wide. Within that stretch it comes nearest at 6.76 eV, where ε is −0.21 + 4.1i across c and 0.22 + 3.7i along c."]}, "run_times": {"this_property": ["r²SCAN single point with independent-particle optics (8 atoms, 484 k-points, 242-point k-mesh for the optics, 105 bands, k·p interpolation between the k-points): 79 s on 4 vCPUs (AMD EPYC)."]}}